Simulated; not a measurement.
{"formula": "BaHfSi3O9", "space_group": "P-6c2", "property": "dielectric response", "method": {"name": "r²SCAN perturbation theory, at 0 K", "program": "dft", "known_error": "In our tests against measurements, in r²SCAN, electronic permittivities under 5, in transition metals' compounds, were typically 10% off (4 crystals), and static ones under 20 were 4% off (85, mostly measured at room temperature)."}, "notes": ["The indices and the reflectance, at normal incidence, hold well below the gap and above the vibrations, and the polarisability is by Clausius and Mossotti's relation. A single permittivity is a mean over directions, and the single index and the reflectance follow from the mean electronic permittivity. The principal indices are listed lowest first, and the birefringence is their spread.", "Tensors have x along a and y in the plane of a and b, and a Born tensor is that of the atom at its site's listed position, with a row for each direction of the field. An element's sites are numbered in the structure's order.", "The listed frequencies are harmonic, at Γ and transverse, with each degenerate set given once. Stability away from Γ wasn't calculated.", "The static permittivity is for a cell that keeps its shape, so it leaves out any part from a piezoelectric strain.", "The values leave out spin–orbit coupling.", "The remaining notes are on the crystal's structure and ground state.", "The gap in r²SCAN is typically 20 to 30% too narrow, by our tests."], "structure": {"cell": {"a": 6.772, "c": 10.021}, "sites": [["Ba", "2a", 0, 0, 0], ["Hf", "2c", "1/3", "2/3", 0], ["Si", "6k", 0.4443, 0.0529, 0.25], ["O", "6k", 0.4202, 0.2827, 0.25], ["O", "12l", 0.0869, 0.4081, 0.1165]], "relaxed_in": "r²SCAN", "starting_structure": "a calculated one from the Materials Project"}, "values": {"static_permittivity": 8.63, "electronic_permittivity": 2.82, "ionic_permittivity": 5.81, "refractive_index": 1.68, "principal_refractive_indices": [1.677, 1.677, 1.68], "birefringence": 0.003, "reflectance_below_the_gap": 0.064, "electronic_polarisability_Å3_per_formula_unit": 17.9, "static_permittivity_tensor": [[8.51, 0, 0], [0, 8.51, 0], [0, 0, 8.85]], "electronic_permittivity_tensor": [[2.81, 0, 0], [0, 2.81, 0], [0, 0, 2.82]], "born_charges_e": [{"site": "Ba", "mean": 2.71, "tensor": [[2.95, 0, 0], [0, 2.95, 0], [0, 0, 2.23]]}, {"site": "Hf", "mean": 4.92, "tensor": [[4.74, 0, 0], [0, 4.74, 0], [0, 0, 5.27]]}, {"site": "Si", "mean": 3.37, "tensor": [[2.87, 0.01, 0], [0.36, 3.78, 0], [0, 0, 3.46]]}, {"site": "O1", "mean": -1.81, "tensor": [[-1.44, 0.45, 0], [0.3, -2.82, 0], [0, 0, -1.17]]}, {"site": "O2", "mean": -2.05, "tensor": [[-1.69, -0.35, 0.75], [-0.4, -2.07, 0.44], [0.81, 0.54, -2.39]]}], "infrared_active_frequencies_cm-1": [61, 108, 152, 159, 201, 225, 288, 308, 355, 373, 390, 444, 451, 541, 752, 752, 930, 941, 943, 1029, 1031], "permittivity_that_each_adds": [0.68, 1.5, 0.02, 0.12, 0.61, 0.91, 0.01, 0.16, 0.07, 0.46, 0.0, 0.35, 0.04, 0.0, 0.22, 0.0, 0.2, 0.33, 0.0, 0.02, 0.12], "other_optical_frequencies_cm-1": [63, 72, 118, 135, 158, 161, 177, 200, 217, 235, 252, 257, 314, 339, 359, 383, 423, 484, 502, 513, 526, 567, 572, 591, 631, 637, 960, 968, 976, 978, 1010, 1049, 1127], "highest_polar_longitudinal_frequency_cm-1": 1101}, "ground_state": {"method": "r²SCAN", "program": "dft", "energy_above_hull_meV_per_atom": 0, "magnetic_order": "none"}, "notes_on_the_results": {"notes": ["Of the 5.81 that the ions add to the mean permittivity, 1.50 comes from the vibration at 108 cm⁻¹ (kinetic energy 74% Ba and 11% O), 0.91 from that at 225 cm⁻¹ (52% O and 41% Hf) and 0.68 from that at 61 cm⁻¹ (73% Ba and 16% Hf). The polar vibrations' mean frequency, weighted by what each adds and taken over inverse squares, is 127 cm⁻¹.", "The lowest optical vibration's kinetic energy is 73% Ba and 16% Hf, and the highest one's 62% O and 38% Si."]}, "run_times": {"this_property": ["r²SCAN DFPT Γ-point phonons, permittivity and Born charges with their ground state (28 atoms, 48 k-points, 48-point k-mesh for the density and further k-points of its own for the field's response): 93 s on 16 vCPUs (AMD EPYC)."]}}